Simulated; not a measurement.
{"material": "amorphous Fe₇₀B₂₄P₆", "nominal_atomic_percent": {"B": 24.0, "Fe": 70.0, "P": 6.0}, "how_its_cells_were_made": "The learned potential PET-OMat-S 1.0 cooled 4 melts of about 100 atoms (starting temperature 2300 to 2600 K) at 64 to 71 K/ps, with its pressure corrected to DFT's, to 45% of their starting temperature, and then to 300 K in a few ps. VASP, in r²SCAN at one k-point, with collinear spin from a ferromagnetic start, then relaxed each glass's atoms and volume at 0 K. So fast a quench leaves more disorder than a real glass has, and the composition may really crystallise or unmix.", "cell": "Number 3 of 4. One cell's values scatter about the glass's.", "atoms_in_the_cell": {"B": 24, "Fe": 70, "P": 6}, "structure": {"method": "A learned potential's quench, relaxed in r²SCAN by VASP.", "cubic_cell_side_angstrom": 10.086, "positions_angstrom": {"B": [[9.87, 4.2, 6.45], [7.97, 1.94, 2.48], [6.63, 4.36, 7.4], [5.74, 3.58, 0.92], [3.06, 1.91, 6.35], [6.1, 0.5, 9.08], [1.35, 7.16, 4.28], [2.53, 7.74, 7.16], [10.07, 9.8, 4.87], [3.13, 9.81, 3.55], [4.74, 9.7, 8.08], [10.08, 6.92, 0.39], [9.45, 3.58, 4.79], [0.84, 0.42, 1.81], [9.32, 10.03, 9.29], [6.92, 8.71, 4.26], [0.15, 5.99, 9.04], [1.49, 4.67, 6.5], [5.41, 7.85, 5.18], [4.4, 6.75, 4.38], [3.88, 2.75, 3.43], [7.81, 1.17, 9.54], [3.93, 7.68, 1.23], [9.74, 3.58, 0.13]], "Fe": [[4.39, 0.89, 2.33], [3.2, 3.84, 7.31], [2.02, 4.28, 2.78], [7.79, 3.2, 0.56], [1.02, 2.47, 6.45], [2.94, 6.93, 2.93], [8.59, 4.46, 8.29], [8.68, 5.44, 0.66], [4.89, 8.58, 3.14], [6.61, 6.67, 4.02], [5.35, 9.09, 0.78], [1.05, 8.32, 5.91], [0.25, 6.57, 2.49], [2.78, 6.05, 5.67], [4.82, 3.01, 9.22], [3.59, 5.47, 1.06], [7.66, 9.42, 0.37], [6.36, 4.82, 9.58], [10.0, 6.25, 6.96], [3.8, 3.02, 1.38], [4.29, 4.86, 3.59], [2.44, 6.03, 8.43], [3.26, 8.42, 5.07], [1.31, 0.14, 9.66], [3.91, 0.73, 9.77], [2.15, 1.59, 2.95], [7.23, 7.79, 6.19], [1.36, 2.34, 0.75], [5.59, 9.64, 6.06], [1.94, 7.4, 0.73], [8.46, 5.28, 3.23], [0.82, 4.1, 8.43], [9.98, 1.62, 3.93], [6.98, 6.34, 7.94], [6.93, 2.5, 8.23], [7.7, 2.63, 4.34], [4.22, 1.06, 4.75], [6.2, 1.5, 0.8], [1.08, 5.1, 0.64], [7.84, 0.11, 7.71], [10.01, 8.83, 0.91], [6.69, 0.24, 2.89], [6.15, 5.45, 1.87], [2.74, 9.48, 1.49], [8.71, 2.4, 6.51], [9.22, 1.25, 1.03], [8.1, 0.07, 5.28], [5.55, 5.65, 5.92], [8.07, 5.13, 5.8], [1.88, 0.58, 5.13], [5.88, 2.82, 2.78], [3.36, 8.49, 9.17], [9.6, 2.03, 8.79], [4.9, 3.24, 5.49], [8.73, 7.6, 9.01], [1.2, 9.01, 3.35], [4.83, 6.77, 9.64], [2.83, 9.89, 7.21], [4.79, 1.52, 7.37], [6.28, 8.53, 8.55], [2.49, 3.36, 4.88], [0.57, 5.29, 4.66], [2.3, 1.9, 8.41], [0.24, 0.31, 7.2], [4.58, 7.57, 7.17], [8.97, 9.69, 2.98], [9.14, 7.62, 4.5], [9.79, 3.5, 2.37], [7.66, 7.79, 2.26], [0.95, 8.1, 8.55]], "P": [[6.59, 1.63, 6.02], [4.75, 5.27, 7.96], [6.48, 4.47, 4.17], [2.72, 3.86, 9.62], [6.91, 7.07, 0.24], [9.18, 8.47, 6.9]]}}, "density": {"method": "The volume that VASP's r²SCAN gave after the learned potential's quench.", "known_error": "Against 31 measured amorphous metals it was 3% high on average, and its root-mean-square error in a change was 9%.", "g_per_cm3": 7.05}}